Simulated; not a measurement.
{"formula": "Eu2O2(CN2)", "space_group": "P-3m1", "property": "Mössbauer parameters", "of": {"nucleus": "151Eu"}, "method": {"name": "r²SCAN", "program": "dft", "known_error": "In our tests its isomer shifts missed 26 measured ones by 1.3 mm/s on average, of a range of 14."}, "notes": ["The parameters are for atoms at rest. Velocities are for the γ ray of 21.54 keV. The coupling is eQVzz, for the ground level's tabulated quadrupole moment Q of +903 mb (Stone, IAEA, INDC(NDS)-0833, 2021).", "The isomer shift is against EuF₃, from the density at the nucleus by a straight line that is fitted to the measured shifts of 26 sites. It spreads the shifts of Eu(II) about half as widely again as they are measured. For Eu(III) it has held only in oxides and a fluoride. Beside Cl and Br, r²SCAN left that ion partly divalent, and its shift 4 mm/s too low. We haven't compared this nucleus's calculated couplings with measured ones.", "Spin–orbit coupling is left out, which can move the gradients at and beside Eu. In our tests it moved some heavy elements' by next to nothing, and Bi's in Bi₂Se₃ by over half.", "The gradients are those of the magnetic state, whose order, uneven filling of the orbitals or slight distortion can give a site a gradient or an asymmetry that the structure's symmetry forbids.", "In a metal, Eu that is really trivalent or of intermediate valence can come out too nearly divalent, with a shift that is several mm/s too low.", "The line was fitted to shifts from −13.6 to +0.8 mm/s, so one outside that range may be further off.", "The remaining notes are on the crystal's structure and ground state.", "r²SCAN can make the volume of a compound of divalent Eu 5% too small. It also binds trivalent Eu too weakly, by about 0.6 eV for each Eu atom beyond its usual error, in our test against measurement.", "r²SCAN can choose the wrong magnetic order in a metal."], "caution": "The crystal's structure or ground state is in some doubt; see the notes after the results.", "values": {"sites": {"Eu": {"isomer_shift_mm_per_s": 1.7, "quadrupole_coupling_mm_per_s": null}}}, "structure": {"cell": {"a": 3.812, "c": 8.202}, "sites": [["Eu", "2d", "1/3", "2/3", 0.3188], ["C", "1a", 0, 0, 0], ["O", "2d", "1/3", "2/3", 0.6034], ["N", "2c", 0, 0, 0.1497]], "relaxed_in": "r²SCAN", "starting_structure": "a calculated one from the Materials Project"}, "ground_state": {"method": "r²SCAN", "program": "dft", "energy_above_hull_meV_per_atom": 0, "magnetic_order": "ferromagnetic", "kind_of_order_is_decided_in_this_method": false}, "notes_on_the_results": {"notes": ["At Eu the calculation gives a quadrupole coupling eQVzz of +13.42 mm/s, from Vzz = +10.7 along c (towards a neighbouring O) and η = 0, with Vzz in 10²¹ V/m².", "No quadrupole coupling is given as a value, since the f shell isn't half full, and this calculation can't be relied on for which of its orbitals are filled.", "No hyperfine field is given, since in our tests at Eu and Gd its contact part was 3 to 8 times the whole measured field.", "The remaining notes are on the crystal's structure and ground state.", "Its Eu has a moment of about 6 μB, which marks it as trivalent, or nearly so. The real trivalent ion has no moment in its ground state, since its orbital moment, which is left out here, cancels its spin. r²SCAN also puts its one empty majority-spin 4f level at or just above the Fermi level, which closes any real gap or makes it far too narrow.", "The magnetic order is undecided, since the lowest states are too close to rank with confidence.", "The gap depends on the order: in r²SCAN and on the same k-points, another state, with opposed spins and no net moment, has a gap of 0.24 eV.", "r²SCAN puts europium's filled 4f states too high, which often closes a gap, and then makes its magnetic order unreliable. In that functional the crystal's electrons nearly fill whole bands, so the real one may well be a semiconductor."]}, "run_times": {"this_property": ["r²SCAN single point with electric field gradients, 2 runs (7 atoms, spin-polarised): 30 s (1,944 k-points) and 63 s (4,410 k-points) on 16 vCPUs (AMD EPYC)."]}}